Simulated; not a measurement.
{"formula": "ZnMnGe2O6", "space_group": "C2/c", "property": "band gap", "method": {"name": "HSE06, without phonons or spin–orbit coupling", "program": "dft", "known_error": "In our tests on eight chalcogenides of divalent manganese, HSE06 missed the measured gap by 0.3 eV on average, and was about 1 eV too narrow in the one oxide."}, "notes": ["Whether the gap is direct is judged in the zone of the magnetic cell, which is twice as large as the crystal's primitive cell and folds its bands.", "Excitations within a partly filled d shell can absorb light far below this gap.", "The remaining notes are on the crystal's structure and ground state.", "r²SCAN+U can choose the wrong magnetic order, or give one to a crystal that really has none."], "values": {"band_gap_eV": 2.71, "gap_type": "direct", "least_direct_gap_eV": 2.71, "sizes_of_the_largest_moments_within_atomic_spheres_μB": {"Mn": 4.26}}, "structure": {"cell": {"a": 10.026, "b": 9.486, "c": 5.496, "beta": 109.52}, "sites": [["Zn", "4e", 0, 0.2334, 0.25], ["Mn", "4e", 0, 0.8974, 0.25], ["Ge", "8f", 0.1943, 0.4143, 0.7291], ["O", "8f", 0.1166, 0.2552, 0.6026], ["O", "8f", 0.1202, 0.0834, 0.1521], ["O", "8f", 0.136, 0.4526, 0.992]], "relaxed_in": "r²SCAN+U (U = 1.7 eV on Mn)", "starting_structure": "a calculated one from the Materials Project"}, "ground_state": {"method": "r²SCAN+U", "program": "dft", "energy_above_hull_meV_per_atom": 21, "band_gap_eV": 1.69, "magnetic_order": "antiferromagnetic"}, "run_times": {"this_property": ["HSE06 single point with band energies (40 atoms, 16 k-points, bands at 4 k-points, spin-polarised): 47 s on 32 vCPUs (AMD EPYC)."]}}